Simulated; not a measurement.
{"formula": "Mn2PtBr8", "space_group": "C2/m", "property": "refractive index and optical absorption", "method": {"name": "r²SCAN+U+rVV10 by independent particles, moved to HSE06's gap, without excitons, local fields, phonons or spin–orbit coupling", "program": "dft", "known_error": "We have no test on magnets, and in our tests on 54 other crystals with direct gaps over 1.2 eV, it missed the refractive index measured below the gap by 3% on average."}, "notes": ["In a magnet one shift for all transitions is crude, and those within an ion's own shell, which colour many such crystals, are missing. Local fields would lower the index and the absorption most for light polarised perpendicular to its chains. If p, d or f levels of Pt form a band edge, spin–orbit coupling mixes them, which can brighten a weak or forbidden transition, though not one that parity forbids.", "Spin–orbit coupling, which is left out, narrows the band gap by an estimated 0.09 eV, and may move the onsets by as much.", "The onsets share the error of HSE06's gap. In our tests on 44 magnetic insulators of 3d metals, HSE06 missed the measured gap, mostly an edge of absorption, by 0.7 eV on average, and was usually too wide.", "The remaining notes are on the crystal's structure and ground state.", "In our tests on five chlorides and bromides, the gap in r²SCAN with a U was up to 1.5 eV too narrow.", "r²SCAN+U+rVV10 can choose the wrong magnetic order, or give one to a crystal that really has none."], "values": {"refractive_index_at_long_wavelengths": 2.34, "electronic_permittivity": 5.47, "refractive_index_at_589_nm": 2.83, "refractive_index_at_589_nm_by_polarisation": {"at 27° from a": 2.54, "along b": 2.77, "at 29° from c": 3.15}, "birefringence_at_long_wavelengths": 0.298, "birefringence_at_589_nm": 0.616, "abbe_number": null, "onset_of_direct_absorption_at_1_per_μm_eV": 2.37, "onset_above_band_gap_eV": 0.06, "onset_of_direct_absorption_at_10_per_μm_eV": 2.46, "direct_absorption_at_589_nm_per_μm": 0, "efficiency_of_an_ideal_solar_cell_0.5_μm_thick_by_direct_absorption_percent": 14.5}, "structure": {"cell": {"a": 13.706, "b": 7.131, "c": 6.643, "beta": 92.14}, "sites": [["Mn", "4i", 0.1538, 0, 0.4694], ["Pt", "2a", 0, 0, 0], ["Br", "4i", 0.1649, 0, 0.8539], ["Br", "4i", 0.3258, 0, 0.3884], ["Br", "8j", 0.0597, 0.2433, 0.244]], "relaxed_in": "r²SCAN+U+rVV10 (U = 1.7 eV on Mn)", "starting_structure": "a calculated one from the Alexandria database"}, "ground_state": {"method": "r²SCAN+U+rVV10", "program": "dft", "energy_above_hull_meV_per_atom": 77, "magnetic_order": "antiferromagnetic"}, "notes_on_the_results": {"notes": ["Every transition is moved up by 0.69 eV, which makes the least direct gap 2.37 eV, as in HSE06. The band gap in HSE06 is 2.31 eV, and without phonons nothing is absorbed between the two.", "The transition across r²SCAN+U+rVV10's least direct gap is weak: its Kane energy 2|p|²/m is 0.09 eV, as a mean over polarisations. The first transition at that point whose mean Kane energy is 1 eV or more lies 0.43 eV higher. But absorption is strong just above that gap, so the transition across the least direct gap doesn't describe the edge.", "The polarisations' onsets lie close together: their spread, from where one reaches 1 per μm to where all do, is 0.03 eV.", "Up to 9 eV, the mean ε₂, smoothed by 0.1 eV, has peaks of 11 at 2.7 eV, 2.7 at 3.8 eV, 4.1 at 5.6 eV and 3.0 at 7.2 eV.", "The mean index rises by 1.2352 from 656 to 486 nm, for an Abbe number of 1.5, which doesn't count, since the crystal absorbs at or near those wavelengths.", "Sunlight (AM1.5G) offers 8.8 mA/cm² above the band gap of 2.31 eV, of which a film 500 nm thick on a mirror, with no reflection at its front, absorbs 7.8 by direct transitions. With only the radiative loss of a perfect absorber with that gap, a film's efficiency would be 14.5%."]}, "run_times": {"this_property": ["HSE06 single point with band energies (22 atoms, 12 k-points, bands at 8 k-points, spin-polarised): 2.1 min on 32 vCPUs (Intel Xeon).", "r²SCAN+U+rVV10 single point with independent-particle optics (22 atoms, 72 k-points, 248 bands, k·p interpolation between the k-points, spin-polarised): 5.1 min on 16 vCPUs (Intel Xeon).", "r²SCAN+U+rVV10 single point with independent-particle optics (22 atoms, 72 k-points, 1 k-point for the optics, 71 empty bands, spin-polarised): 1.7 min on 16 vCPUs (Intel Xeon).", "Together these used 2.9 vCPU-hours."]}}